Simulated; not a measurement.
{"title": "The resistivity that dilute Rh adds to TiSi2", "method": "Plane-wave PAW DFT in our DFT code, at 570 eV with a Fermi–Dirac smearing of 0.1 eV. In a small cell of 96 sites, r²SCAN relaxed each defect from one or more shaken starts with no symmetry, and the lowest end was searched for lower electronic and magnetic states in each functional but LAK, which is run without spin, and only where r²SCAN finds no moment. A moment that gains under 0.01 eV is dropped. That form, and up to two within 0.2 eV of it, were then relaxed with their symmetry held in a large cell of 192 sites at the crystal's own lattice, which chose between them. The resistivity is that of a lone defect in the infinite metal, to all orders in the large cell's self-consistent potential (on 3×3×3 k-points), and is averaged over its equivalent sites and orientations. One at.% is one defect for each 100 of the crystal's atoms. PBEsol, RPBE and LAK take the same structure, scaled to their own volume of the crystal. It's the cold, dilute limit, with no phonons, clusters or Kondo effect, and with no spin–orbit coupling unless that is named.", "our tests": "In our r²SCAN tests on about ten symmetric defects in six good metals, a denser mesh or a smearing of 0.04 eV changed the resistivity by at most 2%, and a cell of half the size by at most 4% (or 5% for one very weak scatterer). On 28 impurities' places, about twice as many fresh starts of the same kinds found nothing lower by more than about 0.01 eV, but other kinds of start often did. The functionals' spread is no bound on the error. Where H, B, C, N, O, F, P, S, Cl or Ar stands for a host atom, it was also searched from farther off that site. That found a lower form or pair at about one site in five, as their records say. Other guests had that search only in a few roomy hosts. About 600 of the searched sites also had a wider search in VASP, which led to a still lower form or pair at about 4% of them, so some of the rest probably have one too.", "lab check": "This method passed its lab check on elemental metals. The main method differed from the measured residual resistivities of 67 solutes and vacancies, in 12 elemental metals, by 30% on average, where our limit for passing is 35%. The 6 vacancies were off by a factor of 1.6 on average (5 too high), and the 12 solutes in cobalt by a factor of 1.6 on average (11 too low). The worst was a magnetic solute, too low by a factor of 4.9 in r²SCAN, but within a quarter in three other functionals. The main method differed from 6 less certain values, among them Ru's only two, by a factor of 2.3 on average. We found no measurement for Rh, Ir or a compound.", "host": {"formula": "TiSi2", "structure": "C54", "space group": "Fddd (70)", "a, b and c in r²SCAN, Å": [4.779, 8.229, 8.523]}, "defects": [{"defect": "Rh on the Ti site", "the added resistivity in the dilute limit, in µΩ·cm per at.%, as a mean over directions": {"r²SCAN": 33.1, "PBEsol": 32.2, "RPBE": 32.5, "LAK": 33.7}, "the methods' range, as % of their mean": 5, "that resistivity along each axis, in r²SCAN": {"a": 29.3, "b": 34.7, "c": 35.4}, "that resistivity from the small cell, in r²SCAN": {"relaxed": 33.4, "with the host's atoms left on their sites": 33.6}, "the relaxed defect, in r²SCAN": {"nearest atoms' distances from it, Å (and those of their sites in the perfect crystal)": ["4 Si at 2.53 (2.55)", "4 Si at 2.80 (2.74)", "2 Si at 2.85 (2.78)"], "largest move of a host atom, Å": 0.08, "swelling of the crystal at a fixed number of sites, Å³, from the stress": -4.3, "Bader charge, e": -0.77, "host atoms' median Bader charges, e": {"Ti": 1.25, "Si": -0.62}}, "search": {"starts": 1}}, {"defect": "Rh on the Si site", "the added resistivity in the dilute limit, in µΩ·cm per at.%, as a mean over directions": {"r²SCAN": 37.6, "PBEsol": 37.8, "RPBE": 37.4, "LAK": 37.2}, "the methods' range, as % of their mean": 2, "that resistivity along each axis, in r²SCAN": {"a": 33.2, "b": 36.4, "c": 43.3}, "that resistivity from the small cell, in r²SCAN": {"relaxed": 37.3, "with the host's atoms left on their sites": 37.6}, "the relaxed defect, in r²SCAN": {"nearest atoms' distances from it, Å (and those of their sites in the perfect crystal)": ["2 Si at 2.51 (2.52)", "1 Si at 2.59 (2.68)", "2 Ti at 2.61 (2.55)", "2 Si at 2.72 (2.79)", "2 Ti at 2.74 (2.74)", "1 Ti at 2.79 (2.78)"], "largest move of a host atom, Å": 0.09, "swelling of the crystal at a fixed number of sites, Å³, from the stress": 4.0, "Bader charge, e": -1.02, "host atoms' median Bader charges, e": {"Ti": 1.25, "Si": -0.63}}, "search": {"starts": 1}}], "where it sits": {"about": "Each place's energy over the lowest one's, in eV, with any host atom that it replaces returned to the crystal. Vibrations are left out, and this doesn't say how much dissolves. The energies depend on the host's chemical potentials, and are given at the two outer bounds, where one of its own point defects costs nothing. A compound that forms a second phase first can stop an eV or more short of either. A functional is left out if those defects lack it, or if in it they would form by themselves. A place that is lowest at both bounds is lowest at any composition, and otherwise these don't settle it.", "at the bound that is rich in Ti": {"on the Ti site": {"r²SCAN": 0.51, "PBEsol": 0.5, "RPBE": 0.52}, "on the Si site": {"r²SCAN": 0.0, "PBEsol": 0.0, "RPBE": 0.0}}, "at the bound that is rich in Si": {"on the Ti site": {"r²SCAN": 0.0, "PBEsol": 0.0, "RPBE": 0.0}, "on the Si site": {"r²SCAN": 4.98, "PBEsol": 4.8, "RPBE": 4.53}}, "halfway between those": {"on the Ti site": {"r²SCAN": 0.0, "PBEsol": 0.0, "RPBE": 0.0}, "on the Si site": {"r²SCAN": 2.24, "PBEsol": 2.15, "RPBE": 2.0}}}, "series": ["The resistivity of Rh in place of an atom in conductors for wiring", "The resistivity of foreign atoms on the Ti site of TiSi2", "The resistivity of foreign atoms on the Si site of TiSi2"], "structures, in r²SCAN": {"crystal": {"primitive vectors, Å": [[2.3894, 4.1146, 0.0], [-2.3894, 4.1146, 0.0], [2.3894, 0.0, 4.2614]], "atoms, Å": ["Ti 1.1947 6.172 2.1307", "Ti 0 4.1146 0", "Si 1.1947 0.7206 2.1307", "Si 1.1947 3.394 2.1307", "Si 0 1.3367 0", "Si 0 6.8926 0"], "supercell, in primitive vectors": [[2, 0, 2], [-4, 2, 2], [2, -4, -2]]}, "Rh on the Ti site": {"place in the crystal, Å": [1.195, 6.172, 2.131], "nearest atoms, from there": ["Rh 0 0 0", "Si 1.192 -0.759 -2.104", "Si -1.192 0.759 -2.104", "Si 1.192 0.759 2.104", "Si -1.192 -0.759 2.104", "Si 2.431 -1.383 0.032", "Si 2.431 1.383 -0.032", "Si -2.431 -1.383 -0.032", "Si -2.431 1.383 0.032", "Si 0 2.855 0", "Si 0 -2.855 0", "Ti 1.191 2.078 -2.141", "Ti -1.191 -2.078 -2.141", "Ti 1.191 -2.078 2.141", "Ti -1.191 2.078 2.141", "Si -1.195 3.37 -2.136", "Si 1.195 3.37 2.136", "Si -1.195 -3.37 2.136", "Si 1.195 -3.37 -2.136", "Si -3.581 -0.71 -2.139", "Si -3.581 0.71 2.139", "Si 3.581 0.71 -2.139", "Si 3.581 -0.71 2.139", "Si -0.004 -1.323 -4.262", "Si 0.004 1.323 -4.262", "Si 0.004 -1.323 4.262", "Si -0.004 1.323 4.262"]}, "Rh on the Si site": {"place in the crystal, Å": [1.195, 0.721, 2.131], "nearest atoms, from there": ["Rh 0 -0.003 0", "Si -1.154 0.615 -2.142", "Si 1.154 0.615 2.142", "Si 0 2.584 0", "Ti -1.211 -0.731 2.194", "Ti 1.211 -0.731 -2.194", "Si 2.327 -1.407 0.019", "Si -2.327 -1.407 -0.019", "Ti 2.39 1.329 0", "Ti -2.39 1.329 0", "Ti 0 -2.79 0", "Si -1.175 2.036 2.142", "Si 1.175 2.036 -2.142", "Si -1.192 -2.059 -2.142", "Si 1.192 -2.059 2.142", "Ti -1.193 3.4 -2.126", "Ti 1.193 3.4 2.126", "Si -3.587 0.604 2.139", "Si 3.587 0.604 -2.139", "Ti 3.585 -0.726 2.135", "Ti -3.585 -0.726 -2.135", "Si -1.195 -3.499 2.132", "Si 1.195 -3.499 -2.132", "Ti -0.004 1.338 4.289", "Ti 0.004 1.338 -4.289", "Si 0.013 -1.439 4.29", "Si -0.013 -1.439 -4.29"]}}, "run_times": ["r²SCAN relaxation of the perfect crystal in our DFT code (6 atoms): 26 s on 8 vCPUs (AMD EPYC).", "r²SCAN relaxations from several starts, without symmetry, in our DFT code, 2 runs (96 atoms): 619 to 1,403 s each on 16 vCPUs (Intel Xeon, Intel Xeon Platinum 8488C).", "r²SCAN search for lower electronic states in our DFT code, 2 runs (96 atoms): 650 to 679 s each on 16 vCPUs (Intel Xeon 6975P-C).", "PBEsol stresses of the perfect crystal, for its volume, in our DFT code (6 atoms): 46 s on 8 vCPUs (AMD EPYC).", "PBEsol search for lower electronic states in our DFT code, 2 runs (96 atoms): 444 to 573 s each on 16 vCPUs (AMD EPYC 9755).", "RPBE stresses of the perfect crystal, for its volume, in our DFT code (6 atoms): 32 s on 8 vCPUs (AMD EPYC).", "RPBE search for lower electronic states in our DFT code, 2 runs (96 atoms): 200 to 234 s each on 16 vCPUs (AMD EPYC, Intel Xeon).", "r²SCAN relaxation in our DFT code, 2 runs (192 atoms): 164 to 522 s each on 16 vCPUs (AMD EPYC, Intel Xeon).", "r²SCAN residual resistivity in our DFT code, 6 runs (96 to 192 atoms): 142 to 465 s each on 16 vCPUs (AMD EPYC, AMD EPYC 9R45, Intel Xeon, Intel Xeon Platinum 8488C).", "PBEsol residual resistivity in our DFT code, 2 runs (192 atoms): 280 to 284 s each on 16 vCPUs (AMD EPYC, Intel Xeon).", "RPBE residual resistivity in our DFT code, 2 runs (192 atoms): 406 to 437 s each on 16 vCPUs (Intel Xeon).", "LAK stresses of the perfect crystal, for its volume, in our DFT code (6 atoms): 49 s on 8 vCPUs (AMD EPYC).", "LAK residual resistivity in our DFT code, 2 runs (192 atoms): 272 to 646 s each on 16 vCPUs (AMD EPYC, Intel Xeon).", "r²SCAN single point on the perfect supercell in our DFT code, 2 runs (96 to 192 atoms): 23 to 41 s each on 16 vCPUs (AMD EPYC).", "PBEsol single point on the perfect supercell in our DFT code (192 atoms): 27 s on 16 vCPUs (AMD EPYC).", "RPBE single point on the perfect supercell in our DFT code (192 atoms): 26 s on 16 vCPUs (AMD EPYC).", "r²SCAN stresses of the perfect crystal, for its volume, in our DFT code (6 atoms): 47 s on 8 vCPUs (AMD EPYC)."]}